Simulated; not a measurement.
{"formula": "BaSr3Mg8", "space_group": "P3m1", "property": "orbital make-up of the electronic states", "method": {"name": "r²SCAN, with Löwdin's projections of the states", "program": "our DFT code", "known_error": "In our tests on 61 crystals, our DFT code and VASP agreed within 0.05 eV on a centre and 1 point on a share nine times in ten, but another choice of orbitals often changes a share by 10 to 60% of itself, and typically moves a centre by 0.1 eV, or by 0.3 for an early metal's d and 0.7 for a metal's p."}, "notes": ["Our DFT code projects the states on free atoms' orbitals, made orthogonal by Löwdin's method, and our own script averages over energy, so counts and shares are approximate.", "A shell's centre is the mean energy of the middle 80% of its filled states, over all its element's atoms, and its marks are the means around their 10% and 90% points. Its count includes its share of the bonds, so a formally empty shell has one too.", "Energies are from the Fermi level, and states are counted down to −17 eV. A shell may have gaps between its marks, so its centre is a mean and needn't be a level. Weight in a distant band can pull a mark far out, and the centre too.", "Densities of states are of both spins, and are converged to about 5%, except beside narrow peaks and in dips. Those at the Fermi level are averaged over about 0.1 eV, so beside a steep edge they take in its tail.", "The empty d shells of Ba and Sr are projected on for the shares, and not for the counts.", "The d shells of Ba and Sr are wide enough to take in part of the neighbours' states, so their weight at the Fermi level can be too high.", "These states are calculated without spin–orbit coupling, which would split Ba 5p."], "caution": "Some of these results are doubtful; see the notes after them.", "structure": {"cell": {"a": 6.514, "c": 10.475}, "sites": [["Ba", "1a", 0, 0, 0], ["Sr", "1a", 0, 0, 0.3843], ["Sr", "1b", "1/3", "2/3", 0.5025], ["Sr", "1b", "1/3", "2/3", 0.8808], ["Mg", "1c", "2/3", "1/3", 0.441], ["Mg", "1c", "2/3", "1/3", 0.9417], ["Mg", "3d", 0.5015, 0.4985, 0.1942], ["Mg", "3d", 0.8308, 0.1692, 0.6887]], "relaxed_in": "r²SCAN", "starting_structure": "a calculated one from the Alexandria database"}, "values": {"filled_shells": {"Ba 5p": {"electrons_per_atom": 6.0, "centre_eV": -14.09, "lower_mark_eV": -14.1, "upper_mark_eV": -14.1}}, "states_at_the_fermi_level_per_eV_per_atom": 0.73, "mean_states_per_eV_per_atom_in_ranges_from_the_fermi_level": {"−1.5 to 0 eV": 0.58, "−0.3 to 0 eV": 0.79, "0 to 0.3 eV": 0.63, "0 to 1.5 eV": 0.72}, "shares_at_the_fermi_level_percent": {"Sr 4d": 35, "Ba 5d": 14, "the rest": 51}, "states_at_the_fermi_level_per_eV_per_atom_of_its_element": {"Ba 5d": 1.25, "Sr 4d": 1.02}}, "ground_state": {"method": "r²SCAN", "program": "our DFT code", "energy_above_hull_meV_per_atom": 4, "magnetic_order": "none"}, "notes_on_the_results": {"notes": ["Within 1.5 eV of the Fermi level the density of states, per eV and atom and averaged over about 0.1 eV, is highest (0.91) at +1.25 eV. Within 1.5 eV of the Fermi level it is lowest (0.35) at −1.05 eV.", "The rest of the states lies in shells that aren't named, such as most elements' outer s, or in no orbital, as between the atoms. At the Fermi level it is so large that the named shells are a poor description. Most metals' empty p shells aren't projected on, so their neighbours' counts and shares take in part of that weight."]}, "run_times": {"this_property": ["Our DFT code, r²SCAN single point with density of states, 2 runs (12 atoms, 196 k-points, 1,008-point k-mesh for the density of states): 38 to 45 s each on 16 vCPUs (AMD EPYC).", "Of these, the runs added for the analysis of the shells (methods run: r²SCAN) used 10 vCPU-minutes.", "Of these, the runs added for the analysis of the Fermi level (methods run: r²SCAN) used 12 vCPU-minutes.", "A calculation may also rest on runs that weren't added for it."]}}